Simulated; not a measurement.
{"material": "amorphous SiO₂/largely crystalline HfO₂ with an oxide layer of 50% La and 50% Pr", "family": "dipole layers between amorphous silica and largely crystalline hafnia", "design": {"dopant": "Pr", "codopant": "La", "share": 50}, "added_cations_1e14_per_cm2": {"La": 3.63, "Pr": 3.63}, "method": "Learned potentials made this structure. NEP89 quenched the two films, and PET-MAD relaxed them, and then, with every mass set to 25 u, melted the middle of the stack at 5000 K, held it at 3200 K for 4.5 ps, cooled it to 1400 K in 9 ps and then to 100 K, and relaxed it. r²SCAN in our DFT code at 500 eV (PAW, Γ point, dipole correction) then relaxed it for up to 12 steps, towards 0.12 eV/Å. Atoms tagged 0 stayed where the potentials put them, and those tagged 2 moved as one body. The undoped stacks' and crystalline oxides' values were calculated beforehand in our DFT code, with the same PAW files. A threshold shift is the vacuum step of a blank, which is the same stack with a layer of HfO₂, less this stack's. The learned potential is poor for open 4f shells, so it melted La in place of Pr, and only the DFT relaxation tells the two apart. There Pr is trivalent, with its 4f electrons held in the core, so their levels are left out of the gap.", "check_against_measurements": "This method missed its check: for six elements, differences between mean shifts were 0.32 V off, where 0.25 was allowed and predicting no change gives 0.44. That supports a large change's direction, and not its size. The other quantities are unchecked. No measured shift was compared for Pr.", "limits": "There is no silicon channel, gate metal or fixed charge, and the layer was put at the interface by hand. The potentials have no explicit long-range electrostatics. PET-MAD's energies favour large dipoles more than r²SCAN's do, so it probably exaggerates differences between layers. The slab's free faces can set its gap. The melt's height is fixed by an assumed volume for each oxide, which the added thickness mostly repeats.", "note": "This is one small glass. Its step scatters from glass to glass by 0.6 to 1.2 V, depending on the layer, so only the mean of many is a prediction. A state's shares are as our DFT code divides it among the atoms, and another division would give other shares.", "caution": "Some of these results are doubtful; see the notes after them.", "zero_of_the_shifts": "The blank only adds HfO₂ to HfO₂, which should shift nothing, yet its vacuum step lies 0.26 ± 0.05 V from that of the stack with no layer, for an unknown cause. So the zero of these shifts is unsure by about that much, and those from the blank were mostly more negative than the measured ones.", "threshold_shift_of_all_cells_V": {"mean": -0.665, "standard_error": 0.074, "cells": 126, "mean_from_the_stack_with_no_layer": -0.4}, "r2SCAN": {"vacuum_step_hafnia_less_silica_eV": -1.027, "slab_gap_eV": 4.125, "highest_filled_state_shares": {"O": 0.95, "Si": 0.0, "Hf": 0.03, "Pr": 0.01, "La": 0.01}, "lowest_empty_state_shares": {"O": 0.51, "Si": 0.06, "Hf": 0.08, "Pr": 0.31, "La": 0.04}, "threshold_shift_V": -0.831, "largest_force_left_eV_per_angstrom": 0.805, "dopants": {"La": {"effective_coordination_number": 4.85, "oxygen_bond_angstrom": 2.401, "share_of_its_oxygens_on_Si": 0.44, "share_of_its_oxygens_on_Hf": 0.5}, "Pr": {"effective_coordination_number": 6.11, "oxygen_bond_angstrom": 2.447, "share_of_its_oxygens_on_Si": 0.29, "share_of_its_oxygens_on_Hf": 0.71}}, "Si_O_Si_bridges": 42, "oxygens_on_one_Si": 12, "O_O_bonds": 0}, "structure_from_the_learned_potentials": {"cell_angstrom": [10.5, 10.5, 30.0], "elements": "O O Si O Si O O O O O Si Si O O O O O O O Si O O Si O O O O O Si O O O O Si O Si O Si O O Si O O O Si O O O Si O Si Si Si Si Si O O O O O O O O O Si Si Si Si O Si O Si Hf O O O Hf Hf O O O O O O Hf Hf O O O O O O O O O O O O O O O Hf Hf O O Hf Hf O O Hf Hf O O O Hf O O Hf Hf Hf O Hf O O O O O Hf O O Hf Hf O Hf O O O O Hf Hf O O Hf Hf O O O O O Pr Pr La O O O O Pr O La La La O Pr O", "tags": "00010011011110000011101100110101000001010110010010111111110011111000000011221221212122212111122122222211211112222122112211212112221121111212111211111111111111111111", "positions_angstrom": [[3.497, 2.172, 6.528], [4.709, 10.22, 8.855], [0.591, 2.062, 8.89], [7.392, 2.524, 9.135], [2.102, 1.363, 6.538], [1.678, 7.81, 5.43], [0.359, 2.742, 10.416], [3.472, 2.848, 11.068], [9.574, 1.588, 8.546], [8.466, 0.868, 10.897], [7.142, 3.916, 9.845], [10.11, 4.163, 10.93], [5.01, 0.849, 11.343], [1.025, 2.388, 5.873], [9.637, 4.157, 6.621], [4.038, 8.484, 6.082], [7.383, 0.137, 8.497], [5.687, 0.768, 6.688], [4.443, 6.584, 11.067], [4.451, 3.416, 9.905], [10.459, 5.645, 10.257], [10.448, 8.305, 9.163], [4.783, 10.024, 10.47], [8.461, 4.22, 10.705], [1.365, 6.654, 7.811], [8.922, 6.267, 8.242], [8.55, 7.506, 10.695], [2.257, 7.276, 9.981], [2.509, 8.99, 6.188], [8.193, 9.543, 12.636], [2.26, 10.498, 5.663], [3.523, 9.208, 11.211], [4.19, 7.248, 8.459], [8.236, 1.189, 9.365], [9.948, 6.637, 5.895], [6.011, 10.142, 7.829], [7.526, 5.428, 6.201], [3.616, 6.376, 9.684], [5.747, 3.474, 6.603], [4.666, 7.939, 13.324], [4.978, 2.168, 7.143], [10.147, 7.77, 12.8], [10.392, 4.16, 12.514], [4.911, 2.234, 8.786], [9.001, 5.64, 6.75], [7.685, 7.042, 13.185], [5.216, 6.1, 6.563], [1.629, 1.094, 8.087], [9.969, 1.929, 16.698], [0.963, 3.523, 8.25], [4.663, 8.038, 11.761], [9.587, 6.895, 9.602], [6.558, 2.625, 13.974], [4.064, 1.85, 12.237], [8.619, 8.006, 12.276], [3.697, 4.777, 9.341], [5.802, 3.81, 10.75], [2.802, 1.243, 13.006], [6.573, 4.87, 8.656], [2.074, 9.091, 7.741], [10.195, 0.803, 12.922], [5.847, 8.857, 10.935], [9.994, 10.312, 18.843], [5.11, 2.603, 13.244], [8.664, 0.597, 12.493], [6.244, 4.941, 7.049], [4.938, 7.596, 7.091], [1.471, 7.997, 8.736], [6.199, 8.6, 7.363], [1.042, 6.544, 6.212], [1.518, 5.007, 5.928], [0.704, 3.779, 6.648], [9.977, 8.993, 20.443], [7.732, 2.943, 20.1], [6.335, 6.468, 22.754], [9.835, 3.945, 22.565], [6.34, 4.484, 19.971], [8.085, 5.353, 23.047], [8.081, 9.232, 24.5], [1.109, 10.409, 20.965], [6.335, 3.944, 22.563], [4.454, 1.444, 17.474], [2.835, 6.468, 22.756], [2.765, 3.179, 15.779], [4.584, 5.354, 23.046], [1.083, 0.105, 23.032], [8.088, 6.793, 24.567], [5.118, 8.08, 16.476], [9.834, 1.225, 22.746], [9.531, 3.231, 15.763], [4.458, 10.272, 20.891], [4.821, 5.294, 16.243], [4.604, 5.322, 20.909], [4.582, 9.233, 24.504], [4.585, 6.792, 24.57], [1.101, 4.781, 20.664], [6.332, 9.196, 22.551], [4.583, 3.979, 24.516], [9.835, 6.471, 22.745], [4.582, 1.537, 24.561], [9.835, 9.199, 22.549], [6.335, 7.943, 24.137], [4.389, 6.75, 17.731], [4.203, 7.914, 19.483], [2.835, 9.194, 22.55], [7.603, 3.724, 16.439], [8.25, 1.175, 19.443], [1.736, 8.971, 14.797], [10.033, 2.156, 20.162], [1.084, 5.353, 23.045], [9.835, 7.941, 24.132], [1.085, 3.979, 24.517], [1.084, 1.537, 24.563], [2.597, 10.282, 18.801], [2.835, 7.942, 24.137], [2.834, 1.22, 22.745], [6.281, 2.276, 15.578], [4.291, 3.41, 16.898], [9.835, 2.687, 24.145], [6.334, 2.686, 24.143], [8.468, 1.727, 17.41], [1.054, 1.174, 19.294], [8.083, 3.979, 24.519], [8.219, 10.276, 20.896], [2.833, 3.944, 22.561], [1.114, 7.937, 20.048], [3.37, 4.55, 18.387], [4.583, 0.104, 23.031], [1.08, 6.792, 24.567], [6.334, 1.22, 22.749], [4.438, 1.18, 19.434], [3.051, 4.115, 20.403], [8.084, 1.537, 24.565], [2.761, 8.987, 20.38], [8.659, 7.706, 19.755], [2.611, 2.208, 19.941], [6.372, 0.311, 18.966], [1.083, 9.232, 24.503], [8.39, 6.858, 17.864], [8.084, 0.107, 23.031], [6.346, 6.308, 18.837], [8.022, 5.277, 20.955], [9.597, 4.136, 20.338], [2.834, 2.686, 24.141], [2.476, 7.034, 17.345], [4.94, 2.937, 20.156], [0.133, 0.765, 15.851], [10.125, 7.13, 16.898], [0.931, 5.002, 14.989], [5.919, 6.557, 14.666], [6.414, 8.497, 20.237], [1.155, 2.7, 14.14], [0.596, 2.469, 17.755], [6.324, 3.759, 17.954], [7.204, 4.099, 14.251], [7.805, 5.717, 16.197], [6.248, 10.204, 16.673], [7.593, 1.537, 13.334], [1.095, 5.13, 17.201], [1.114, 8.951, 16.839], [1.399, 9.536, 12.857], [7.597, 8.662, 17.422], [9.58, 5.737, 14.126], [9.325, 4.928, 18.496]]}, "structure_after_r2SCAN": {"cell_angstrom": [10.5, 10.5, 30.0], "elements": "O O Si O Si O O O O O Si Si O O O O O O O Si O O Si O O O O O Si O O O O Si O Si O Si O O Si O O O Si O O O Si O Si Si Si Si Si O O O O O O O O O Si Si Si Si O Si O Si Hf O O O Hf Hf O O O O O O Hf Hf O O O O O O O O O O O O O O O Hf Hf O O Hf Hf O O Hf Hf O O O Hf O O Hf Hf Hf O Hf O O O O O Hf O O Hf Hf O Hf O O O O Hf Hf O O Hf Hf O O O O O Pr Pr La O O O O Pr O La La La O Pr O", "tags": "00010011011110000011101100110101000001010110010010111111110011111000000011221221212122212111122122222211211112222122112211212112221121111212111211111111111111111111", "positions_angstrom": [[3.497, 2.172, 6.528], [4.709, 10.22, 8.855], [0.591, 2.062, 8.89], [7.376, 2.51, 9.313], [2.102, 1.363, 6.538], [1.678, 7.81, 5.43], [0.372, 2.752, 10.422], [3.544, 2.756, 11.096], [9.574, 1.588, 8.546], [8.631, 0.54, 10.756], [7.156, 3.968, 9.893], [10.16, 4.222, 10.912], [5.158, 0.758, 11.254], [1.025, 2.388, 5.873], [9.637, 4.157, 6.621], [4.038, 8.484, 6.082], [7.383, 0.137, 8.497], [5.687, 0.768, 6.688], [4.483, 6.514, 11.036], [4.46, 3.416, 9.917], [10.551, 5.63, 10.149], [10.448, 8.305, 9.163], [4.873, 9.9, 10.453], [8.501, 4.28, 10.714], [1.365, 6.654, 7.811], [8.922, 6.267, 8.242], [8.556, 7.361, 10.686], [2.282, 7.306, 9.979], [2.509, 8.99, 6.188], [8.33, 9.292, 12.632], [2.26, 10.498, 5.663], [3.733, 9.083, 11.401], [4.19, 7.248, 8.459], [8.236, 1.189, 9.365], [9.948, 6.637, 5.895], [6.011, 10.142, 7.829], [7.526, 5.428, 6.201], [3.612, 6.37, 9.681], [5.747, 3.474, 6.603], [5.364, 7.67, 13.252], [4.978, 2.168, 7.143], [10.466, 7.783, 12.461], [10.577, 4.287, 12.458], [4.911, 2.234, 8.786], [9.001, 5.64, 6.75], [8.252, 6.764, 13.295], [5.216, 6.1, 6.563], [1.629, 1.094, 8.087], [10.363, 0.749, 16.238], [0.963, 3.523, 8.25], [4.947, 7.909, 11.746], [9.626, 6.87, 9.575], [6.734, 2.26, 13.827], [4.205, 1.697, 12.182], [8.862, 7.812, 12.231], [3.658, 4.753, 9.356], [5.795, 3.877, 10.771], [2.977, 0.994, 12.921], [6.573, 4.87, 8.656], [2.074, 9.091, 7.741], [10.31, 0.645, 12.765], [5.99, 8.734, 10.736], [10.628, 9.27, 18.544], [5.236, 2.437, 13.207], [8.798, 0.321, 12.341], [6.244, 4.941, 7.049], [4.938, 7.596, 7.091], [1.471, 7.997, 8.736], [6.199, 8.6, 7.363], [1.042, 6.544, 6.212], [1.518, 5.007, 5.928], [0.704, 3.779, 6.648], [10.589, 8.038, 20.182], [8.32, 1.949, 19.742], [6.944, 5.512, 22.454], [10.444, 2.989, 22.264], [6.931, 3.53, 19.703], [8.693, 4.397, 22.746], [8.689, 8.276, 24.2], [1.717, 9.473, 20.666], [6.943, 2.988, 22.262], [5.026, 0.569, 17.148], [3.443, 5.511, 22.456], [3.096, 2.578, 15.744], [5.193, 4.398, 22.746], [1.692, -0.851, 22.732], [8.696, 5.837, 24.266], [5.726, 7.256, 16.26], [10.442, 0.268, 22.446], [9.883, 2.145, 15.478], [5.044, 9.366, 20.598], [5.417, 4.474, 15.963], [5.212, 4.383, 20.634], [5.19, 8.277, 24.204], [5.193, 5.836, 24.269], [1.67, 3.799, 20.232], [6.94, 8.24, 22.251], [5.191, 3.023, 24.215], [10.443, 5.514, 22.444], [5.191, 0.581, 24.261], [10.443, 8.243, 22.249], [6.944, 6.986, 23.837], [5.022, 5.846, 17.49], [4.796, 6.998, 19.228], [3.443, 8.238, 22.25], [8.178, 3.157, 16.158], [8.838, 0.178, 19.077], [1.786, 7.686, 14.551], [10.612, 1.177, 19.842], [1.692, 4.397, 22.745], [10.443, 6.985, 23.831], [1.694, 3.023, 24.217], [1.692, 0.58, 24.263], [3.219, 9.353, 18.51], [3.443, 6.986, 23.837], [3.442, 0.264, 22.445], [6.596, 1.716, 15.382], [4.851, 2.567, 16.539], [10.443, 1.73, 23.844], [6.942, 1.73, 23.842], [8.922, 0.362, 16.986], [1.613, 0.222, 18.972], [8.691, 3.023, 24.219], [8.826, 9.339, 20.575], [3.441, 2.987, 22.261], [1.732, 7.034, 19.662], [4.067, 3.727, 18.142], [5.191, -0.852, 22.73], [1.688, 5.836, 24.266], [6.942, 0.264, 22.448], [4.973, 0.272, 19.121], [3.663, 3.185, 20.107], [8.692, 0.581, 24.265], [3.374, 8.068, 20.11], [9.255, 6.734, 19.619], [3.155, 1.334, 19.51], [6.895, -0.559, 18.726], [1.691, 8.276, 24.203], [8.894, 6.073, 17.72], [8.692, -0.849, 22.731], [6.954, 5.442, 18.62], [8.63, 4.277, 20.656], [10.154, 3.141, 20.001], [3.442, 1.73, 23.84], [3.102, 6.103, 17.068], [5.503, 1.99, 19.908], [0.574, -0.35, 15.308], [10.669, 6.378, 16.76], [1.238, 4.341, 14.969], [6.414, 5.897, 14.402], [6.989, 7.675, 19.902], [1.228, 2.544, 13.762], [0.996, 1.209, 17.319], [6.948, 2.954, 17.693], [7.473, 3.656, 14.112], [8.38, 5.144, 15.939], [6.809, 9.484, 16.45], [7.656, 1.224, 13.03], [1.717, 4.173, 17.118], [1.806, 8.008, 16.75], [1.506, 9.382, 13.126], [8.065, 7.827, 17.431], [10.448, 6.087, 14.236], [9.801, 3.918, 18.108]]}, "notes_on_the_results": {"known_limit": "Where our DFT code holds a lanthanide's 4f shell in the core, it uses pslibrary's PAW files with an added f projector. That projector was set by agreement with VASP, so a repeat in VASP isn't wholly independent. "}, "run_times": ["melt and quench of 2 cells with the learned potential PET-MAD, 64 runs (164 atoms): 2,612 to 6,873 s each on 4 vCPUs (AMD EPYC, Intel Xeon).", "r²SCAN relaxation in our DFT code, 126 runs (164 atoms): 172 to 1,145 s each on 16 vCPUs (AMD EPYC, Intel Xeon).", "HSE06 single point in our DFT code, 4 runs (164 atoms): 485 to 807 s each on 16 vCPUs (AMD EPYC, Intel Xeon)."]}